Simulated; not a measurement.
{"formula": "MnSO4", "space_group": "Cmcm", "property": "relaxed structure and ground state", "method": {"name": "revPBE+D3", "program": "dft", "in_general": "The crystal is relaxed with density functional theory in a plane-wave PAW code, using revPBE+D3, with spin. That is revPBE, a GGA functional, with the D3(BJ) correction for dispersion forces. DFT starts from a learned potential's guess (PET-MAD or PET-OMat) where that lies near the starting structure, and from the starting structure too where the guess goes far. A few collinear magnetic orders are tried wherever a moment survives, and the relaxation keeps the starting symmetry unless such an order lowers it. All this is at 0 K, for perfectly ordered crystals, without zero-point energy, spin–orbit coupling or a Hubbard U."}, "caution": "Some of these results are doubtful; see the notes after them.", "structure": {"cell": {"a": 5.346, "b": 8.025, "c": 6.759}, "sites": [["Mn", "4a", 0, 0, 0], ["S", "4c", 0, 0.3576, 0.25], ["O", "8f", 0, 0.2577, 0.0664], ["O", "8g", 0.2301, 0.4683, 0.25]], "relaxed_in": "revPBE+D3", "starting_structure": "a measured one from the Crystallography Open Database", "before_relaxation": {"space_group": "Cmcm", "cell": {"a": 5.267, "b": 8.046, "c": 6.848}, "sites": [["Mn", "4a", 0, 0, 0], ["S", "4c", 0, 0.35, 0.25], ["O", "8f", 0, 0.25, 0.058], ["O", "8g", 0.25, 0.469, 0.25]]}}, "values": {"volume_Å3_per_atom": 12.08, "density_g_per_cm3": 3.46, "formation_energy_eV_per_atom": -1.429, "band_gap_eV": 2.54, "least_direct_gap_eV": 2.6, "magnetic_order": "antiferromagnetic", "net_spin_moment_μB_per_formula_unit": 0.0, "largest_atomic_spin_moment_μB": 4.15}, "measured": ["Measured at an unlisted temperature: a = 5.267 Å, b = 8.046 Å and c = 6.848 Å (Neues Jahrbuch für Mineralogie. Monatshefte, page 210, 1958; COD 1538523). The relaxed volume is 0.1% smaller. In the measured cell, the relaxed fractional coordinates put every atom within 0.11 Å of its measured place. One S atom's 4 nearest O in the measured crystal lie at a mean of 1.58 Å, and in the relaxed one the same atoms lie at a mean of 1.50 Å. One Mn atom's 6 nearest O in the measured crystal lie at a mean of 2.13 Å, and in the relaxed one the same atoms lie at a mean of 2.20 Å. Either the calculation or the measurement may be at fault, since published coordinates are often much less sure than the cell."], "notes_on_the_results": {"notes": ["Relaxed MnSO₄: space group Cmcm, 12 atoms in the primitive cell, 12.08 Å³ per atom, 3.46 g/cm³", "Neighbours: Mn has 6 O (2 at 2.12 and 4 at 2.24 Å) [MnO₆ octahedron, angles 80 to 100°]. S has 4 O (2 at 1.48 and 2 at 1.52 Å). O1 has 1 S at 1.48 Å and 1 Mn at 2.12 Å (S–O–Mn 135°). O2 has 1 S at 1.52 Å and 2 Mn at 2.24 Å. The shortest Mn–Mn distance is 3.38 Å.", "Formation energy: −1.429 eV per atom, from antiferromagnetic γ-Mn (space group I4/mmm, not its usual form), orthorhombic S₈ (space group Fddd) and O₂ molecules.", "D3's coefficients for Mn aren't steady in this crystal. As its lengths go from 85% to 102%, their change moves D3's energy by 111 meV per atom, by the program s-dftd3. In our tests of HSE06+D3, crystals in which it moved by over 8 meV per atom typically came out 2% larger in volume than in r²SCAN+rVV10, and others 3% smaller. So this cell and its energy may be false.", "Magnetism: antiferromagnetic, with no net moment. Spins are opposed in all of the Mn–Mn pairs at 3.38 Å and in none at 4.82 Å. The spins form alternating (001) layers, 3.4 Å apart. The moments within atomic spheres, whose radii are about 0.4 of each atom's shortest bond and so grow with it, are Mn ±4.15 μB.", "This is the lowest state found from nine collinear starts. On the structure relaxed from parallel spins, rougher runs with fewer k-points give the states these energies in meV per Mn, by the share of Mn–Mn pairs that are opposed: this order (all at 3.40 Å and none at 4.82 Å), −18.6; all at 3.40 Å and half at 4.82 Å, −16.7; half at 3.40 Å and half at 4.82 Å, −13.7; none at 3.40 Å and all at 4.82 Å, −11.7; parallel, 0. With each relaxed and with the full k-points, this state lies 19.1 meV per Mn below parallel spins. The list leaves out further states, from −10.5 up.", "Band gap (revPBE+D3): 2.54 eV, indirect, from the zone-boundary point k = (0.5, 0.5, 0.5) to the zone-boundary point k = (0, 1, 0.5). The least direct gap is 2.60 eV, at the zone-boundary point k = (0, 1, 0.5). Here k is in the reciprocal axes of the conventional cell."], "on_the_method": {"caveats": ["D3's coefficients for Mn aren't steady in this crystal. As its lengths go from 85% to 102%, their change moves D3's energy by 111 meV per atom, by the program s-dftd3. In our tests of HSE06+D3, crystals in which it moved by over 8 meV per atom typically came out 2% larger in volume than in r²SCAN+rVV10, and others 3% smaller. So this cell and its energy may be false.", "D3's coefficients change steeply with this crystal's size, which may have given it a false cell, energy, modulus or magnetic order."]}}, "run_times": {"this_calculation": ["revPBE+D3 single point, 14 runs (spin-polarised): from 4 s (12 atoms, 48 k-points, light settings) to 18 s (12 atoms, 288 k-points) on 4 vCPUs (AMD EPYC), summing to 1.9 min.", "revPBE+D3 relaxation (12 atoms, 60 k-points, spin-polarised, 7 steps): 12 s on 4 vCPUs (AMD EPYC).", "revPBE+D3 relaxation (12 atoms, 288 k-points, spin-polarised, 6 steps): 14 s on 16 vCPUs (Intel Xeon).", "revPBE+D3 single point with band energies, 3 runs (12 atoms, 288 k-points, spin-polarised): from 5 s (bands at 20 k-points) to 8 s (bands at 130 k-points) on 16 vCPUs (AMD EPYC), summing to 19 s.", "s-dftd3, D3 dispersion energies at several volumes (12 atoms): 1 s on 4 vCPUs (AMD EPYC).", "Together these used 17 vCPU-minutes."]}}